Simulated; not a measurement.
{"formula": "C12H25Cl3CuN4", "space_group": "R3", "property": "band gap and magnetic moments under pressure", "method": {"name": "r²SCAN+rVV10, from cells of slightly less and more volume with the shape and atoms relaxed, at 0 K", "program": "dft", "known_error": "In our tests of r²SCAN on nine mostly stiff crystals without moments, the gap's dE/d ln V was on average 1.0 eV from the measured one and its dE/dP 7 meV per GPa, though a soft crystal's error per GPa can be many times that, and those tests say nothing of a magnet's slopes."}, "notes": ["Its molecules, chains or layers are only weakly bound to one another, so the modulus, and any slope per GPa, is rough.", "The remaining notes are on the crystal's structure and ground state.", "r²SCAN binds monovalent Cu in halides too weakly against divalent Cu and the metal, by 0.3 to 0.5 eV for each Cu atom in our tests against measurement. So it makes the real CuCl, CuBr and CuI unstable, and halides with less Cu too stable.", "Without a U, the gap in r²SCAN+rVV10 of a compound with moments on an open d shell can be several times too narrow.", "r²SCAN+rVV10 can choose the wrong magnetic order, or give one to a crystal that really has none."], "caution": "Some of these results are doubtful; see the notes after them.", "values": {"gap_slope_with_pressure_meV_per_GPa": -3.3, "gap_slope_with_log_volume_eV": 0.06, "least_direct_gap_slope_with_log_volume_eV": -0.7, "log_moment_slope_with_log_volume": null, "hydrostatic_bulk_modulus_GPa": 19.3}, "structure": {"cell": {"a": 10.493, "c": 11.993}, "sites": [["N", "3a", 0, 0, 0], ["N", "3a", 0, 0, 0.2121], ["N", "3a", 0, 0, 0.4334], ["N", "3a", 0, 0, 0.6477], ["H", "3a", 0, 0, 0.3051], ["H", "9b", 0.039, 0.8219, 0.4348], ["H", "9b", 0.1013, 0.8748, 0.6217], ["H", "9b", 0.088, 0.8593, 0], ["H", "9b", 0.075, 0.2231, 0.1901], ["H", "9b", 0.1551, 0.7055, 0.8801], ["H", "9b", 0.1957, 0.7582, 0.3138], ["H", "9b", 0.2109, 0.7711, 0.6934], ["H", "9b", 0.1858, 0.4442, 0.1229], ["Cu", "3a", 0, 0, 0.8227], ["C", "9b", 0.0025, 0.8689, 0.0442], ["C", "9b", 0.0329, 0.886, 0.1702], ["C", "9b", 0.1347, 0.1301, 0.6033], ["C", "9b", 0.145, 0.1124, 0.4765], ["Cl", "9b", 0.003, 0.2271, 0.8246]], "relaxed_in": "r²SCAN+rVV10", "starting_structure": "a measured one from the Crystallography Open Database"}, "ground_state": {"method": "r²SCAN+rVV10", "program": "dft", "energy_above_hull_meV_per_atom": 179, "band_gap_eV": 1.34, "magnetic_order": "ferromagnetic", "kind_of_order_is_decided_in_this_method": false}, "notes_on_the_results": {"notes": ["With 2% less and more volume (steps of 0.02 in ln V), and the shape and atoms relaxed, in the same magnetic order, the pressure changes by +0.42 and −0.36 GPa, which is a bulk modulus of 19.3 GPa. Each 1% of volume changes a by 0.42% and c by 0.16%.", "The r²SCAN+rVV10 gap changes by −1 meV when squeezed and by +1 meV when stretched, so dE/d ln V is 0.06 eV and dE/dP is −3.3 meV per GPa.", "The least direct gap changes by +13 meV when squeezed and by −15 meV when stretched, so its dE/d ln V is −0.70 eV and its dE/dP is 36.1 meV per GPa.", "The moments are too weak for a slope, at 0.025 μB per atom. From the squeezed cell to the stretched one, the integral of the spin density's size is 0.025, 0.025 and 0.025 μB per atom.", "A slope of under 1 eV in the volume is within the method's error, so even its sign is unsure.", "The remaining notes are on the crystal's structure and ground state.", "The magnetic order is undecided, since the lowest states are too close to rank with confidence. The spins lie 7.3 Å or more apart and hardly couple, so they would be paramagnetic at all but the lowest temperatures.", "The gap depends on the order: in r²SCAN+rVV10 and on the same k-points, another state, with opposed spins and no net moment, has a gap that is 0.06 eV wider."]}, "run_times": {"this_property": ["r²SCAN+rVV10 relaxation in a fixed cell, 5 runs (45 atoms, 5×5×5 k-mesh, spin-polarised): from 44 s (1 step) to 2.3 min (7 steps) on 16 vCPUs (Intel Xeon), summing to 6.2 min.", "r²SCAN+rVV10 single point with band energies, 3 runs (45 atoms, 5×5×5 k-mesh, bands at 32 k-points, spin-polarised): 33 to 41 s each on 16 vCPUs (Intel Xeon), summing to 1.9 min.", "Together these used 2.2 vCPU-hours."]}}